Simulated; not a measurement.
{"film": "CoSi2", "face": "CoSi₂(110)", "precursor": "Co(iPr-amd)2", "co_reactants": ["Si3H8"], "abbreviations": {"HiPr-amd": "N,N'-diisopropylacetamidine, C8H18N2", "iPr-amd": "N,N'-diisopropylacetamidinate, C8H17N2"}, "about": "A calculated cycle of thermal atomic layer deposition (ALD), in growth on one face of the film itself, so it says nothing of nucleation on another material. Its values are calculated, and use a measurement only where they say so. The precursor and the process may never have been tried, and volatility wasn't calculated. * marks an adsorbed species, (g) a gas and (s) a solid. Formulas show which atoms are joined, and no multiple bonds.", "caveat": "In rev-vdW-DF2's tests of this slab with Cl, CO and an adatom, a finer k-mesh than the energies' moved an energy of adsorption by up to 0.03 eV (1.8%), a wider cell (where the site was the same) by 0.02 eV (1.3%), and more held layers by 0.03 eV (1.8%), where the percentages are of those energies' mean size.", "series": ["Thermal ALD on CoSi₂(110) with Si3H8, in which the metal's precursor changes", "Thermal ALD on CoSi₂(110) from Co(iPr-amd)2, in which the co-reactant changes", "Thermal ALD from Co(iPr-amd)2 and Si3H8, in which the film or its face changes"], "conditions": "Co(iPr-amd)2 at 10 Pa for 2 s, then Si3H8 at 100 Pa for 10 s, each followed by 5 s in vacuum.", "method": {"slab": "The slab was cut from the crystal at rev-vdW-DF2's lattice (a = 5.349 Å), and is 7.6 Å thick, with its lowest 60% of atoms held and Co and Si outermost. In rev-vdW-DF2 its surface energy is 16% above that of the lowest face that was tried, (111), at chemical potentials midway between those of the film's equilibria with its two neighbouring solids.", "dft": "Plane-wave PAW DFT in our DFT code. Each adsorbed fragment and each step was calculated alone on a slab about 11 to 14 Å wide. Learned potentials proposed poses and paths, and rev-vdW-DF2 gave the structures and the adsorbates' harmonic vibrations. r²SCAN+rVV10, optB88-vdW and RPBE are single points on those. optB88-vdW is close kin to rev-vdW-DF2, so their agreement shows little. RPBE has no dispersion, and can leave a molecule unbound on those structures, which acts as a false barrier to its landing, so its kinetics means little for bulky precursors.", "network": "The steps were listed by rule: the loss of each ligand, the scissions of small fragments, chosen transfers of H and of ligands, and the ways to volatile products. A step outside that list may be faster. A metal complex or silane that any of our cycles doses is taken only in the pose in which it lands, even where a step makes it on the face. Some have a form that is lower by 0.2 to about 2 eV, so such a step can be far too slow. A larger ligand breaks down only by the one or two routes that a rough search with the learned potential PET-MAD found easiest, and takes H in one order. That choice matters: for one Ru precursor, adding other cycles' carbon fragments cut the growth 7 to 600 times, and the precursor's own deposition thousands of times.", "rates": "Harmonic transition-state theory, on the adsorbates' own modes less a saddle's lowest, with those under 50 cm⁻¹ raised to that, and ideal gases with their full entropy. There's no tunnelling, and equivalent paths count once. Diffusion and a molecule's landing in its adsorbed state are assumed to have no barrier. An atom joins or leaves a solid, with no barrier, as a bare adatom. On a flat face a lone one usually lies well above the solid, so the last ligand may leave more easily at a real step or island. A metal atom can also do so with one of the face's O, as at a kink, and in a further run with one halogen. Either can give etching, which may or may not be real. Where DFT's layers of a compound film's own elements, or of Al or Zn, gather into islands, atoms also pass straight between those and the solids, which can speed etching as well as growth, though a step's values are a lone adatom's. Other atoms first have to leave theirs.", "simulation": "Our own mean-field rate equations, with 15 sites a nm² and nothing fitted to measurements, ran from the clean face for up to 100 cycles. Residues can go on building up for thousands, so even a growth that isn't marked as still changing may later fall, or stop. By-products never return, one with a metal, Si or B but no C or H leaves no faster than its vapour pressure in that functional allows (where it isn't also a reactant, and the calculated solids and 100 Pa of O2 can make it up; RPBE's is often many powers of ten above the others', and can give false etching), and the face keeps its structure. In a cycle, residues stay on top and block the face, and a solid that their chemical potentials favour is only noted. The precursor was also run by itself, on the steps that all its cycles on this face share, and once more with its metal's carbides, nitrides, oxides and phosphides free to grow and one atomic layer of the film within reach. Any carbon of its own can also become graphite, with no barrier, in a third such run, and in no other. In those three its own O, and its N except on a nitride, are crowded as its other fragments are. No other solid has a surface of its own, so the model can miss the growth of an oxide that ends a real window. The cycles ended sooner only where they repeated exactly, or were very slow to integrate. Any others are marked as still changing if their deposit varied by over 5% plus 0.005 atoms a nm² in the last 30, unless they swing. A swing's mean can depend on the time steps. The metal and each calculated compound of the film's two elements can grow, with no barrier to nucleation or to mixing, though a bare metal atom reaches a compound only through its pure solid, and one atomic layer of the earlier film can react in each cycle, or in the whole of a reactant's run by itself. Many windows rest on that depth. Si or B that nothing takes up stays adsorbed, so its dose limits itself by assumption. Bare foreign adatoms that are under 1e-20 a site name no solid, unless the face also holds islands of them, or bare carbon chains.", "crowding": "A fragment's binding weakens as in DFT's layers of it, or of one with the same two or more atoms other than H, and steeply beyond the densest, which a small cell can make too sharp for a large ligand. Any other, and NH3, is raised by the layer's spreading pressure times its van der Waals footprint, and if it's volatile by at most its binding. Any attraction in DFT's layers is left out, unless single atoms gather into islands. A gas with a calculated vapour pressure counts as volatile above 1e-4 Pa, a sharp switch that can itself start or stop the growth. Only this cycle's own layers lend their curves, so another cycle on this face may crowd the same fragment differently. A molecule that may lie on top of the layer takes almost no room, so one that evaporates slowly can pile up past a layer. A metal complex's saddle is raised as its reactants are, and any other by the mean of its two sides. There are no hydrogen bonds between unlike species, so NH3 and H2O are hindered too much. In 5678 of our rev-vdW-DF2 calculations of a fragment or a saddle in a layer of another, made after this rule was chosen, the mean rise was 0.52 eV, and 0.80 eV by this rule, whose mean error was 0.50 eV (77% of the rises' mean size). 40% of those layers were of O, CO, Cl or F, and 75% on pure metals. A full layer can jam, since a step's products need their whole size in it, which can give a false lack of growth. Growth can be very sensitive to those sizes: making one residue 7% smaller cut one cycle's a hundredfold, and giving fragments that differ only in H their own sizes, in place of one, moved some onsets by over 200 K, in several functionals alike. The model also assumes that H crowds only H, that bare metal atoms crowd only each other, that a co-reactant's own O, N, halogen, Si, B, Al or Zn species crowd only each other (but for O beside a halide or oxide precursor), and that all the rest crowd each other. In DFT's layers those groups do crowd each other. The assumption stands in for a real layer's defects and for reactions on top of it, so the groups' amounts can add up to more than a real face holds. One further run has a single group. Where a layer was calculated in two cells, and its lone fragment binds more strongly in the wider one than in the narrower, that gain is left out, as is any smaller repulsion."}, "checks_against_measurements": ["This model missed our pass mark against published processes (70% of each outcome right, and temperatures within 50 K, better than guessing their median and 75% in order). So did an earlier version, whose cases guided its changes. It ran at its own doses, on flat faces, and is fitted to no case, but wasn't built blind to any. Growth counted, self-limited or not, at any temperature that the paper tried, unless one foreign solid stayed favoured. The figures are rev-vdW-DF2's. Its new cases are too few for a pass. Of 6 processes that grew the metal, it grew it in 3, but all of those are just old cases with one more dose. In 6 that grew an oxide or a nitride, it grew no metal, but nothing else either. For 7 precursors, its temperatures of decomposition were a mean 219 K from the published ones (42% of the absolute temperature; +162 K with its sign), or 120 K (23%; +40 K) if their carbon can become graphite, against 85 K for guessing their median. Many of the published ones are only upper bounds, and one is disputed. On the old cases, which are no test of the changes, it grew the metal in 19 of the 24 that did (RPBE in 4, and rev-vdW-DF2 in 2 if every adsorbate crowds every other), and wrongly in 3 of the 11 that didn't. It was off by 78 K (16%; +58 K) in 18 lowest reported temperatures of growth, against 47 K for guessing, and by 267 K (50%; +255 K) in 8 of decomposition, or 126 K (24%; +37 K) with graphite, against 86 K. Temperatures outside 50 to 650 °C count as those ends, and without graphite 9 of the 15 precursors didn't decompose below 650 °C. Most of the processes that grew the metal burn the ligands of Ru, Rh or Ir, and none confirms the model's growth from a chloride, or of a silicide or an aluminide.", "The model also missed our pass mark on published processes for Co, Cu, Ni, Pt, W and four nitrides, with no silicide or aluminide among them. They were listed beforehand, but the model was then changed after runs on closely related cycles, and a few weren't calculated. In rev-vdW-DF2 it grew the metal in 13 of 15 that did (7 if every adsorbate crowds every other, and 4 in RPBE), though two of those were only a Cu precursor's own decomposition. The count stayed at 13 until more of nitrogen's steps were added, which made it 14, but that came after these results had been seen, so the gain is no test. It grew the metal in just 2 of 12 more that had been set aside as poorer tests. It grew a conducting nitride in 2 of 10 that did, and only from 450 °C. Of 28 that gave an oxide, another nitride or nothing, it wrongly grew the conductor in 11 (4 with that crowding), and nothing in 14. With O₂ or O₃ as the only co-reactant, all 12 processes of Co, Cu, Ni and W really gave oxides, but it gave the metal in 7. It was off by a mean 122 K (23% of the absolute temperature; +89 K with its sign) in 11 lowest reported temperatures of growth, most of all on the nitrides, against 79 K for guessing their median. In 11 temperatures of decomposition, many only bounds and none on Cu or Ni, it was off by 264 K (51%; +264 K), or 135 K (26%; +84 K) with graphite, against 66 K. Those figures count as 650 °C the 2 that didn't grow below that, and the 7 that didn't decompose (1 with graphite).", "Against the tabulated enthalpies of 26 whole reactions of 12 precursors (halides, carbonyls and RuO₄), for each molecule of precursor, the mean absolute error was 1.57 eV (47% of the mean size) in rev-vdW-DF2, 1.59 (47%) in r²SCAN+rVV10, 1.94 (57%) in optB88-vdW and 1.76 (52%) in RPBE. Every one was too far uphill in every method, so the methods' spread doesn't show this error. VASP repeated three of them in all but RPBE, and was a further 0.05 to 0.36 eV uphill (2% to 13% of the error). In rev-vdW-DF2, 93 differences between them of over 0.3 eV (5.1 on average) were 15% off, and 95% had the right sign. So rev-vdW-DF2 missed our pass mark (0.5 eV and 15%). For 3 that burn two precursors' ligands, the mean absolute error was 5.53 eV (8.9% of the mean size) in rev-vdW-DF2, 4.46 (7.1%) in r²SCAN+rVV10, 5.67 (9.1%) in optB88-vdW and 4.88 (7.8%) in RPBE. So rev-vdW-DF2 missed our pass mark (the same).", "Against 15 barriers of small molecules on Ru, Rh, Ir and NiAl, derived from measurements (three are those of functionals that match molecular beams, one of them RPBE), the mean absolute error was 0.41 eV (46% of the mean size) in rev-vdW-DF2, 0.50 (55%) in r²SCAN+rVV10, 0.35 (39%) in optB88-vdW and 0.16 (18%) in RPBE. On average rev-vdW-DF2 put the 7 from the gas 0.56 eV (77%) too low, the 5 splittings on the surface 0.29 eV (31%) too low and the 3 recombinations 0.28 eV (22%) too high. In rev-vdW-DF2, 29 differences between them of over 0.2 eV (0.87 on average) were 58% off, and 86% had the right sign. So rev-vdW-DF2 missed our pass mark (0.2 eV and 25%, with differences under 50% off and 85% right in sign). RPBE met it. Trends between faces are barely tested. No measured case had a halogen, a precursor or a large ligand, or was on Mo or a silicide.", "Against 9 binding energies of H, O and small molecules on Ru, Rh and Ir, derived from measurements, the mean absolute error was 0.33 eV (29% of the mean size) in rev-vdW-DF2, 0.49 (43%) in r²SCAN+rVV10, 0.33 (29%) in optB88-vdW and 0.29 (25%) in RPBE. In rev-vdW-DF2, all of them were too strong. RPBE's error is mostly that of NH₃ and two alkanes, which it binds too weakly or not at all. In rev-vdW-DF2, 7 differences between them of over 0.2 eV (0.61 on average) were 25% off, and 100% had the right sign. So rev-vdW-DF2 missed our pass mark (0.2 eV and 25%, with differences under 50% off and 85% right in sign). Trends between faces are barely tested. No measured case had a halogen, a precursor or a large ligand, or was on Mo or a compound."], "this_network": {"fragments": 90, "steps": {"with a saddle": 117, "with no saddle on their lowest proposed path": 5, "with an estimated top": 3, "dropped, since a fragment of theirs falls apart by itself": 1}, "layers": 16}, "how_steps_are_given": "Each functional's list is the reaction energy and the barrier (electronic, in eV), and log10 of the rate constant per second at 200, 300 and 400 °C. All are for the bare face, and count from reactants that lie apart, so crowding changes them. A rate is the constant times each reactant's coverage, and a landing's is for one site at its dose's pressure. The bonds and the prefactor are rev-vdW-DF2's, and the prefactor goes with the electronic barrier at 300 °C. The lists of fastest steps rank only scissions, chosen transfers and desorption, and not additions or most other reverse steps, which may be faster.", "cycle": {"simulation": "rev-vdW-DF2's at 400 °C", "outcome": "no growth of CoSi2, with solid C favoured", "route": "A closed route for one unit of film, which doesn't run at any useful rate. It's pieced together from the commonest steps in any of that simulation's cycles, with a preference for taking up a co-reactant and for ordinary by-products.", "net": {"reaction": "Co(iPr-amd)2(g) + 2/3 Si3H8(g) → CoSi2(s) + 2 HiPr-amd(g) + 5/3 H2(g)", "electronic energy, and free energy at 200, 300 and 400 °C with each gas at 1 bar, in eV": {"rev-vdW-DF2": [-3.78, -4.86, -5.1, -5.34], "r²SCAN+rVV10": [-3.12, -4.2, -4.44, -4.69], "optB88-vdW": [-3.23, -4.31, -4.55, -4.79], "RPBE": [-3.33, -4.41, -4.65, -4.9]}, "agreement": "The functionals agree on the sign at 300 °C, where they differ by up to 0.66 eV, or 14% of its mean size.", "by_other_methods": {"about": "Enthalpy at 298 K, partly from measurement. The gases and the solid's free atoms are in each method, in Gaussians, with rev-vdW-DF2's vibrations. The atoms condense by their elements' measured enthalpies of sublimation (CRC Handbook, 2000), and a compound forms from its elements in rev-vdW-DF2. It has no spin–orbit coupling, whose lowering of a heavy atom would put deposition further downhill. No rate or simulation uses it. Against the tabulated enthalpies of 12 reductions of gaseous halides and oxides by H₂, the mean absolute error was 0.46 eV (20% of the mean size) in ωB97M-V, 0.55 (23%) in ωB97M(2) and 0.35 (15%) in CCSD(T). So ωB97M-V missed our pass mark (0.5 eV and 15%). On the 26 reactions by which the slabs' methods were checked, the mean absolute error was 0.72 eV (21% of the mean size) in ωB97M-V, 0.85 (25%) in ωB97M(2) and 0.32 (9.4%) in CCSD(T). On the 3 that burn ligands, the mean absolute error was 1.68 eV (2.7% of the mean size) in ωB97M-V, 1.68 (2.7%) in ωB97M(2) and 0.32 (2.1%) in CCSD(T) (on the 1 that gave a value). No scored case had Rh or Ir. The double hybrid ωB97M(2) can break down on Ni and Co complexes: it gives 4.0 eV for Ni(CO)4 → Ni + 4 CO, over twice CCSD(T)'s 1.9. No scored case had Co.", "enthalpy_at_25_°C_eV": {"ωB97M-V": -3.17, "ωB97M(2)": -2.96}}}, "doses": [{"dose": "Co(iPr-amd)2", "sum": "Co(iPr-amd)2(g) + 4 Si* → CoSi2(s) + 2 SiN(C(CH3)(NCH(CH3)2))(CH(CH3)2)*", "steps": [{"step": "Co(iPr-amd)2(g) → Co(iPr-amd)2*", "rev-vdW-DF2": [-2.75, 0.0, 3.6, 3.6, 3.6], "r²SCAN+rVV10": [-2.38, 0.0, 3.6, 3.6, 3.6], "optB88-vdW": [-2.88, 0.0, 3.6, 3.6, 3.6], "RPBE": [0.94, 0.94, -16.7, -14.8, -13.4]}, {"step": "Co(iPr-amd)2* → Co(iPr-amd)* + iPr-amd*", "note": "Its top is the highest of several saddles. In DFT further bonds parted beyond its top.", "rev-vdW-DF2": [-3.17, 0.55, 7.4, 8.4, 9.0], "r²SCAN+rVV10": [-3.31, 0.33, 9.7, 10.2, 10.6], "optB88-vdW": [-2.94, 0.47, 8.2, 9.0, 9.6], "RPBE": [-3.39, 0.47, 8.2, 9.0, 9.6], "bonds_at_the_saddle": "Co–N 3.02 Å", "log10_prefactor": 13.1}, {"step": "Co(iPr-amd)* → Co* + iPr-amd*", "rev-vdW-DF2": [-0.39, 0.38, 8.5, 9.1, 9.6], "r²SCAN+rVV10": [-0.41, 0.37, 8.6, 9.2, 9.7], "optB88-vdW": [-0.41, 0.4, 8.3, 9.0, 9.5], "RPBE": [-0.44, 0.56, 6.6, 7.5, 8.2], "bonds_at_the_saddle": "Co–N 2.32 Å", "log10_prefactor": 12.5}, {"step": "iPr-amd* + Si* → SiN(C(CH3)(NCH(CH3)2))(CH(CH3)2)*", "times": "2", "rev-vdW-DF2": [-0.33, 0.6, 6.8, 7.8, 8.6], "r²SCAN+rVV10": [-0.32, 0.78, 4.8, 6.2, 7.2], "optB88-vdW": [-0.23, 0.7, 5.7, 6.9, 7.8], "RPBE": [-0.54, 0.48, 8.0, 8.8, 9.4], "bonds_at_the_saddle": "N–Si 2.31 Å", "log10_prefactor": 13.1}, {"step": "Co* → Co(s)", "reaction_energy_eV": {"rev-vdW-DF2": 1.18, "r²SCAN+rVV10": 1.08, "optB88-vdW": 1.07, "RPBE": 1.26}}, {"step": "1/2 Co(s) + Si* → 1/2 CoSi2(s)", "times": "2", "reaction_energy_eV": {"rev-vdW-DF2": -0.68, "r²SCAN+rVV10": -0.55, "optB88-vdW": -0.61, "RPBE": -0.56}}]}, {"dose": "Si3H8", "sum": "2 SiN(C(CH3)(NCH(CH3)2))(CH(CH3)2)* + 2/3 Si3H8(g) → 2 HiPr-amd(g) + 5/3 H2(g) + 4 Si*", "steps": [{"step": "SiN(C(CH3)(NCH(CH3)2))(CH(CH3)2)* → iPr-amd* + Si*", "times": "2", "rev-vdW-DF2": [0.33, 0.93, 3.3, 5.0, 6.2], "r²SCAN+rVV10": [0.32, 1.1, 1.5, 3.5, 4.9], "optB88-vdW": [0.23, 0.93, 3.3, 5.0, 6.2], "RPBE": [0.54, 1.03, 2.3, 4.1, 5.4], "bonds_at_the_saddle": "N–Si 2.31 Å", "log10_prefactor": 13.2}, {"step": "Si3H8(g) → SiH3SiHSiH2* + 2 H*", "times": "2/3", "note": "No minimum was found for Si3H8*, whose pieces stand for it.", "rev-vdW-DF2": [-2.39, 0.0, 4.9, 4.9, 4.8], "r²SCAN+rVV10": [-2.98, 0.0, 4.9, 4.9, 4.8], "optB88-vdW": [-2.16, 0.0, 4.9, 4.9, 4.8], "RPBE": [-1.23, 0.0, 4.9, 4.9, 4.8]}, {"step": "SiH3SiHSiH2* → SiH2SiH* + SiH3*", "times": "2/3", "rev-vdW-DF2": [-0.97, 0.06, 11.6, 11.7, 11.7], "r²SCAN+rVV10": [-1.22, 0.1, 11.2, 11.3, 11.4], "optB88-vdW": [-0.86, 0.07, 11.6, 11.7, 11.7], "RPBE": [-0.83, 0.11, 11.1, 11.3, 11.4], "bonds_at_the_saddle": "Si–Si 2.40 Å", "log10_prefactor": 12.2}, {"step": "SiH2SiH* → SiH2* + SiH*", "times": "2/3", "note": "Its lowest proposed path had no saddle. Any further barrier is the height of a pose on that path over the lowest one.", "rev-vdW-DF2": [0.08, 5.2, 6.6, 7.6], "r²SCAN+rVV10": [-0.08, 0.86, 4.1, 5.7, 6.9], "optB88-vdW": [0.24, 0.7, 5.8, 7.1, 8.0], "RPBE": [-0.01, 0.72, 5.6, 7.0, 7.9], "log10_prefactor": 13.3}, {"step": "SiH3* → SiH2* + H*", "times": "2/3", "rev-vdW-DF2": [0.03, 0.17, 11.9, 12.2, 12.4], "r²SCAN+rVV10": [-0.13, 0.16, 12.1, 12.3, 12.5], "optB88-vdW": [0.15, 0.2, 11.6, 11.9, 12.2], "RPBE": [0.06, 0.19, 11.7, 12.0, 12.3], "bonds_at_the_saddle": "Si–H 2.33 Å", "log10_prefactor": 13.7}, {"step": "SiH2* → SiH* + H*", "times": "4/3", "rev-vdW-DF2": [-0.36, 0.02, 12.9, 12.9, 12.9], "r²SCAN+rVV10": [-0.53, 0.0, 13.0, 13.1, 13.1], "optB88-vdW": [-0.28, 0.09, 12.2, 12.3, 12.4], "RPBE": [-0.4, 0.0, 13.0, 13.1, 13.1], "bonds_at_the_saddle": "Si–H 2.02 Å", "log10_prefactor": 13.1}, {"step": "SiH* → Si* + H*", "times": "2", "rev-vdW-DF2": [0.36, 0.63, 7.0, 8.1, 8.9], "r²SCAN+rVV10": [0.41, 0.77, 5.5, 6.9, 7.9], "optB88-vdW": [0.27, 0.56, 7.8, 8.8, 9.5], "RPBE": [0.41, 0.68, 6.4, 7.7, 8.5], "bonds_at_the_saddle": "Si–H 2.20 Å", "log10_prefactor": 13.7}, {"step": "iPr-amd* + H* → HiPr-amd*", "times": "2", "rev-vdW-DF2": [0.16, 0.88, 3.8, 5.4, 6.5], "r²SCAN+rVV10": [0.2, 0.97, 2.8, 4.6, 5.8], "optB88-vdW": [0.15, 0.92, 3.3, 5.0, 6.2], "RPBE": [0.36, 0.86, 4.0, 5.6, 6.7], "bonds_at_the_saddle": "N–H 1.37 Å", "log10_prefactor": 13.1}, {"step": "HiPr-amd* → HiPr-amd(g)", "times": "2", "rev-vdW-DF2": [1.73, 1.73, 2.6, 5.7, 7.8], "r²SCAN+rVV10": [2.03, 2.03, -0.7, 3.0, 5.5], "optB88-vdW": [1.84, 1.84, 1.4, 4.7, 7.0], "RPBE": [-0.37, 0.0, 13.0, 13.1, 13.1], "log10_prefactor": 20.9}, {"step": "2 H* → H2*", "times": "5/3", "rev-vdW-DF2": [0.13, 0.34, 10.7, 11.4, 11.8], "r²SCAN+rVV10": [0.29, 0.49, 9.2, 10.1, 10.7], "optB88-vdW": [0.09, 0.34, 10.7, 11.4, 11.8], "RPBE": [0.07, 0.31, 11.1, 11.7, 12.1], "bonds_at_the_saddle": "H–H 1.38 Å", "log10_prefactor": 14.4}, {"step": "H2* → H2(g)", "times": "5/3", "rev-vdW-DF2": [0.39, 0.39, 11.3, 11.8, 12.2], "r²SCAN+rVV10": [0.52, 0.52, 9.9, 10.7, 11.2], "optB88-vdW": [0.36, 0.36, 11.6, 12.1, 12.4], "RPBE": [0.22, 0.22, 13.0, 13.1, 13.1], "log10_prefactor": 15.3}]}]}, "competing_reactions": {"fastest_steps_of_each_reactant_and_ligand": {"Co(iPr-amd)2*": [{"step": "Co(iPr-amd)2* → Co(iPr-amd)* + iPr-amd*", "values": "as above"}, {"step": "Co(iPr-amd)2* + H* → Co(iPr-amd)* + HiPr-amd*", "note": "Its top is the highest of several saddles.", "rev-vdW-DF2": [-3.0, 0.59, 7.1, 8.1, 8.9], "r²SCAN+rVV10": [-3.11, 0.73, 5.7, 6.9, 7.8], "optB88-vdW": [-2.78, 0.62, 6.8, 7.9, 8.6], "RPBE": [-3.03, 0.63, 6.8, 7.8, 8.6], "bonds_at_the_saddle": "Co–N 1.96 Å, N–H 1.52 Å", "log10_prefactor": 13.3}, {"step": "Co(iPr-amd)2* → Co(CH3CH(CH3)NC(CH2)NCH(CH3)CH3)(iPr-amd)* + H*", "rev-vdW-DF2": [-0.19, 0.56, 7.1, 8.0, 8.5], "r²SCAN+rVV10": [-0.34, 0.2, 11.0, 11.1, 11.2], "optB88-vdW": [-0.14, 0.57, 7.0, 7.8, 8.4], "RPBE": [-0.18, 0.8, 4.5, 5.8, 6.7], "bonds_at_the_saddle": "C–H 1.48 Å", "log10_prefactor": 12.9}, {"step": "Co(iPr-amd)2* → Co(iPr-amd)2(g)", "rev-vdW-DF2": [2.75, 2.75, -6.0, -1.0, 2.5], "r²SCAN+rVV10": [2.38, 2.38, -2.1, 2.2, 5.2], "optB88-vdW": [2.88, 2.88, -7.4, -2.1, 1.5], "RPBE": [-0.94, 0.0, 13.0, 13.1, 13.1], "log10_prefactor": 23.2}], "iPr-amd*": [{"step": "iPr-amd* → CH3CH(CH3)NCCH3* + CH3CH(CH3)N*", "rev-vdW-DF2": [-1.03, 0.7, 5.8, 7.0, 7.8], "r²SCAN+rVV10": [-1.13, 0.62, 6.7, 7.7, 8.4], "optB88-vdW": [-1.13, 0.71, 5.7, 6.9, 7.7], "RPBE": [-1.1, 0.91, 3.5, 5.1, 6.2], "bonds_at_the_saddle": "C–N 1.94 Å", "log10_prefactor": 13.1}, {"step": "iPr-amd* → CH3CH(CH3)NC(CH2)NCH(CH3)CH3* + H*", "rev-vdW-DF2": [0.39, 1.01, 3.8, 5.3, 6.4], "r²SCAN+rVV10": [0.19, 0.97, 4.2, 5.6, 6.6], "optB88-vdW": [0.49, 1.18, 2.0, 3.8, 5.1], "RPBE": [0.95, 1.54, -1.8, 0.7, 2.4], "bonds_at_the_saddle": "C–H 1.58 Å", "log10_prefactor": 14.2}]}, "the_precursor_alone": {"about": "One dose and purge of the precursor on the clean face at 400 °C, in rev-vdW-DF2's simulation.", "gases_given_off_less_taken_up_per_nm2": {"H2(g)": 13, "HCN(g)": 2.0, "Co(iPr-amd)2(g)": -1.1, "C2H2(g)": 0.29}, "left_on_each_nm2": {"Si*": 6.9, "Co*": 3.9, "CHCC*": 2.9, "CHC(CH)N*": 1.9, "N*": 0.3, "SiN(C(CH3)(NCH(CH3)2))(CH(CH3)2)*": 0.12}, "one_of_its_routes": "Co(iPr-amd)2(g) → Co* + 3 CHC(CH)N* + HCN(g) + 2 CHCC* + 25/2 H2(g)", "steps": [{"step": "Co(iPr-amd)2(g) → Co(iPr-amd)2*", "values": "as above"}, {"step": "Co(iPr-amd)2* → Co(CH3CH(CH3)NC(CH2)NCH(CH3)CH3)(iPr-amd)* + H*", "values": "as above"}, {"step": "Co(CH3CH(CH3)NC(CH2)NCH(CH3)CH3)(iPr-amd)* → Co(iPr-amd)* + CH3CH(CH3)NC(CH2)NCH(CH3)CH3*", "note": "Its lowest proposed path had no saddle. Any further barrier is the height of a pose on that path over the lowest one.", "rev-vdW-DF2": [-2.59, 0.15, 11.0, 11.4, 11.6], "r²SCAN+rVV10": [-2.78, 0.0, 13.0, 13.1, 13.1], "optB88-vdW": [-2.3, 0.19, 10.6, 11.0, 11.3], "RPBE": [-2.26, 0.45, 7.8, 8.7, 9.4], "log10_prefactor": 12.7}, {"step": "Co(iPr-amd)* → Co* + iPr-amd*", "values": "as above"}, {"step": "CH3CH(CH3)NC(CH2)NCH(CH3)CH3* → CH3CH(CH3)NC(CH)NCH(CH3)CH3* + H*", "rev-vdW-DF2": [-0.13, 0.69, 7.4, 8.4, 9.1], "r²SCAN+rVV10": [-0.27, 0.7, 7.3, 8.4, 9.1], "optB88-vdW": [-0.05, 0.8, 6.3, 7.5, 8.4], "RPBE": [-0.04, 0.78, 6.5, 7.7, 8.5], "bonds_at_the_saddle": "C–H 1.75 Å", "log10_prefactor": 14.5}, {"step": "iPr-amd* → CH3CH(CH3)NCCH3* + CH3CH(CH3)N*", "values": "as above"}, {"step": "CH3CH(CH3)NC(CH)NCH(CH3)CH3* → CH3CH(CH3)NC(C)NCH(CH3)CH3* + H*", "rev-vdW-DF2": [-0.02, 0.39, 9.9, 10.5, 10.9], "r²SCAN+rVV10": [-0.07, 0.43, 9.5, 10.2, 10.7], "optB88-vdW": [-0.02, 0.42, 9.6, 10.3, 10.7], "RPBE": [-0.03, 0.43, 9.5, 10.2, 10.7], "bonds_at_the_saddle": "C–H 1.72 Å", "log10_prefactor": 14.0}, {"step": "CH3CH(CH3)NC(C)NCH(CH3)CH3* → CH3CH(CH3)NCC* + CH3CH(CH3)N*", "rev-vdW-DF2": [0.1, 5.7, 7.1, 8.0], "r²SCAN+rVV10": [0.14, 0.77, 5.6, 6.9, 7.9], "optB88-vdW": [-0.04, 0.68, 6.5, 7.7, 8.6], "RPBE": [-0.18, 0.68, 6.6, 7.8, 8.6], "bonds_at_the_saddle": "C–N 2.14 Å", "log10_prefactor": 13.7}, {"step": "CH3CH(CH3)NCCH3* → CH3CH(CH2)NCCH3* + H*", "rev-vdW-DF2": [0.25, 0.86, 4.8, 6.2, 7.2], "r²SCAN+rVV10": [0.1, 0.82, 5.2, 6.5, 7.5], "optB88-vdW": [0.34, 0.96, 3.7, 5.3, 6.4], "RPBE": [0.44, 1.01, 3.2, 4.9, 6.1], "bonds_at_the_saddle": "C–H 1.59 Å", "log10_prefactor": 13.7}, {"step": "CH3CH(CH2)NCCH3* → CH3C(CH2)NCCH3* + H*", "rev-vdW-DF2": [0.32, 0.91, 4.5, 5.9, 6.9], "r²SCAN+rVV10": [0.3, 0.96, 3.9, 5.4, 6.5], "optB88-vdW": [0.33, 0.98, 3.7, 5.3, 6.3], "RPBE": [0.48, 1.15, 1.9, 3.8, 5.1], "bonds_at_the_saddle": "C–H 1.49 Å", "log10_prefactor": 13.9}, {"step": "CH3C(CH2)NCCH3* → CH3CNC(CH2)CH2* + H*", "rev-vdW-DF2": [0.1, 0.63, 7.8, 8.7, 9.4], "r²SCAN+rVV10": [-0.12, 0.45, 9.8, 10.4, 10.8], "optB88-vdW": [0.21, 0.82, 5.8, 7.1, 8.0], "RPBE": [0.32, 0.81, 5.9, 7.2, 8.1], "bonds_at_the_saddle": "C–H 1.48 Å", "log10_prefactor": 14.3}, {"step": "CH3CNC(CH2)CH2* → CH2C(CH2)NCCH2* + H*", "rev-vdW-DF2": [0.21, 0.58, 7.2, 8.2, 8.8], "r²SCAN+rVV10": [0.06, 0.51, 8.0, 8.8, 9.4], "optB88-vdW": [0.31, 0.68, 6.2, 7.3, 8.1], "RPBE": [0.33, 0.8, 4.9, 6.3, 7.2], "bonds_at_the_saddle": "C–H 1.54 Å", "log10_prefactor": 13.3}, {"step": "CH2C(CH2)NCCH2* → CH2CNCCH2* + CH2*", "rev-vdW-DF2": [-0.09, 1.37, -0.5, 2.0, 3.7], "r²SCAN+rVV10": [-0.14, 1.38, -0.6, 1.9, 3.6], "optB88-vdW": [-0.13, 1.43, -1.1, 1.5, 3.2], "RPBE": [-0.11, 1.42, -1.0, 1.5, 3.3], "bonds_at_the_saddle": "C–C 2.17 Å", "log10_prefactor": 14.0}, {"step": "CH3CH(CH3)NCC* → CH3CH(CH3)N* + C2*", "rev-vdW-DF2": [-0.35, 0.59, 7.5, 8.5, 9.3], "r²SCAN+rVV10": [-0.57, 0.56, 7.8, 8.8, 9.5], "optB88-vdW": [-0.42, 0.61, 7.3, 8.4, 9.2], "RPBE": [-0.5, 0.54, 8.1, 9.0, 9.7], "bonds_at_the_saddle": "C–N 1.92 Å", "log10_prefactor": 13.8}, {"step": "CH2CNCCH2* → CH2CNCCH* + H*", "rev-vdW-DF2": [0.51, 0.89, 4.6, 6.0, 7.1], "r²SCAN+rVV10": [0.38, 0.85, 5.0, 6.3, 7.3], "optB88-vdW": [0.57, 0.98, 3.6, 5.2, 6.4], "RPBE": [0.66, 1.04, 3.0, 4.7, 5.9], "bonds_at_the_saddle": "C–H 1.71 Å", "log10_prefactor": 13.8}, {"step": "CH3CH(CH3)N* → CH3CH(CH2)N* + H*", "times": "3", "rev-vdW-DF2": [0.39, 1.16, 1.3, 3.3, 4.6], "r²SCAN+rVV10": [0.17, 1.17, 1.1, 3.1, 4.5], "optB88-vdW": [0.52, 1.25, 0.3, 2.4, 3.9], "RPBE": [0.69, 1.32, -0.4, 1.8, 3.4], "bonds_at_the_saddle": "C–H 1.62 Å", "log10_prefactor": 13.4}, {"step": "CH3CH(CH2)N* → CH3CH(CH)N* + H*", "times": "3", "rev-vdW-DF2": [0.05, 0.44, 9.5, 10.1, 10.6], "r²SCAN+rVV10": [0.04, 0.47, 9.1, 9.8, 10.4], "optB88-vdW": [0.02, 0.46, 9.2, 9.9, 10.4], "RPBE": [0.14, 0.49, 8.9, 9.7, 10.2], "bonds_at_the_saddle": "C–H 1.79 Å", "log10_prefactor": 14.0}, {"step": "CH3CH(CH)N* → CH3C(CH)N* + H*", "times": "3", "rev-vdW-DF2": [-0.01, 0.7, 7.6, 8.6, 9.3], "r²SCAN+rVV10": [-0.18, 0.65, 8.0, 9.0, 9.7], "optB88-vdW": [0.06, 0.8, 6.5, 7.7, 8.6], "RPBE": [-0.01, 0.7, 7.5, 8.5, 9.3], "bonds_at_the_saddle": "C–H 1.48 Å", "log10_prefactor": 14.7}, {"step": "CH2CNCCH* → CHCN* + CH2C*", "rev-vdW-DF2": [0.34, 1.58, -2.3, 0.6, 2.6], "r²SCAN+rVV10": [0.32, 1.62, -2.7, 0.3, 2.4], "optB88-vdW": [0.16, 1.48, -1.2, 1.5, 3.4], "RPBE": [0.11, 1.25, 1.3, 3.5, 5.1], "bonds_at_the_saddle": "N–C 2.24 Å", "log10_prefactor": 14.5}, {"step": "CH3C(CH)N* → CH2C(CH)N* + H*", "times": "3", "rev-vdW-DF2": [0.02, 0.98, 3.6, 5.2, 6.3], "r²SCAN+rVV10": [-0.2, 1.01, 3.3, 4.9, 6.1], "optB88-vdW": [0.13, 1.01, 3.3, 4.9, 6.0], "RPBE": [0.29, 1.11, 2.3, 4.1, 5.3], "bonds_at_the_saddle": "C–H 1.74 Å", "log10_prefactor": 13.8}, {"step": "CH2C(CH)N* → CHC(CH)N* + H*", "times": "3", "rev-vdW-DF2": [0.32, 0.62, 7.8, 8.8, 9.5], "r²SCAN+rVV10": [0.28, 0.67, 7.3, 8.4, 9.1], "optB88-vdW": [0.33, 0.66, 7.4, 8.4, 9.2], "RPBE": [0.36, 0.68, 7.2, 8.3, 9.1], "bonds_at_the_saddle": "C–H 1.82 Å", "log10_prefactor": 14.2}, {"step": "CHCN* → CN* + CH*", "rev-vdW-DF2": [0.31, 1.22, 0.4, 2.6, 4.1], "r²SCAN+rVV10": [0.13, 1.36, -1.1, 1.3, 3.1], "optB88-vdW": [0.3, 1.19, 0.7, 2.8, 4.3], "RPBE": [0.24, 1.2, 0.6, 2.7, 4.3], "bonds_at_the_saddle": "C–C 2.38 Å", "log10_prefactor": 13.3}, {"step": "CH2C* → CHC* + H*", "rev-vdW-DF2": [0.41, 1.16, 2.1, 4.0, 5.4], "r²SCAN+rVV10": [0.14, 0.96, 4.3, 5.8, 6.9], "optB88-vdW": [0.56, 1.36, 0.0, 2.3, 3.9], "RPBE": [0.53, 1.21, 1.6, 3.6, 5.1], "bonds_at_the_saddle": "C–H 1.55 Å", "log10_prefactor": 14.3}, {"step": "CHC* → C2* + H*", "rev-vdW-DF2": [0.43, 1.29, 0.8, 3.1, 4.6], "r²SCAN+rVV10": [0.31, 1.4, -0.4, 2.0, 3.7], "optB88-vdW": [0.41, 1.31, 0.6, 2.9, 4.5], "RPBE": [0.49, 1.3, 0.7, 2.9, 4.5], "bonds_at_the_saddle": "C–H 1.61 Å", "log10_prefactor": 14.4}, {"step": "CH2* → CH* + H*", "rev-vdW-DF2": [0.41, 1.3, 0.5, 2.7, 4.3], "r²SCAN+rVV10": [0.22, 1.42, -0.8, 1.7, 3.4], "optB88-vdW": [0.49, 1.29, 0.6, 2.8, 4.4], "RPBE": [0.45, 1.3, 0.5, 2.7, 4.3], "bonds_at_the_saddle": "C–H 1.68 Å", "log10_prefactor": 14.1}, {"step": "CN* + H* → HCN*", "rev-vdW-DF2": [-0.37, 0.52, 7.4, 8.3, 9.0], "r²SCAN+rVV10": [-0.22, 0.87, 3.7, 5.3, 6.4], "optB88-vdW": [-0.38, 0.52, 7.4, 8.3, 9.0], "RPBE": [-0.41, 0.55, 7.1, 8.1, 8.8], "bonds_at_the_saddle": "C–H 1.75 Å", "log10_prefactor": 12.9}, {"step": "HCN* → HCN(g)", "rev-vdW-DF2": [1.46, 1.46, 2.2, 4.8, 6.6], "r²SCAN+rVV10": [1.75, 1.75, -0.9, 2.2, 4.4], "optB88-vdW": [1.39, 1.39, 3.0, 5.4, 7.1], "RPBE": [0.78, 0.78, 9.4, 10.7, 11.7], "log10_prefactor": 17.6}, {"step": "C2* + CH* → CHCC*", "times": "2", "rev-vdW-DF2": [-0.5, 1.14, 1.1, 3.2, 4.7], "r²SCAN+rVV10": [-0.31, 1.44, -2.0, 0.6, 2.4], "optB88-vdW": [-0.46, 1.14, 1.2, 3.3, 4.7], "RPBE": [-0.43, 1.18, 0.7, 2.9, 4.4], "bonds_at_the_saddle": "C–C 2.26 Å", "log10_prefactor": 13.3}, {"step": "2 H* → H2*", "times": "25/2", "values": "as above"}, {"step": "H2* → H2(g)", "times": "25/2", "values": "as above"}]}, "by_thermodynamics": {"about": "Each reactant's most favourable overall reaction by itself or with the film, whatever its rate, among the calculated solids and this network's gases, by rev-vdW-DF2's free energy at 300 °C.", "Co(iPr-amd)2": {"reaction": "20 CoSi2(s) + Co(iPr-amd)2(g) → Si3N4(s) + 21 CoSi(s) + 16 SiC(s) + 17 H2(g)", "electronic energy, and free energy at 200, 300 and 400 °C with each gas at 1 bar, in eV": {"rev-vdW-DF2": [-10.47, -21.76, -23.35, -24.94], "r²SCAN+rVV10": [-9.68, -20.98, -22.57, -24.15], "optB88-vdW": [-11.3, -22.59, -24.18, -25.77], "RPBE": [-4.65, -15.94, -17.53, -19.12]}, "agreement": "The functionals agree on the sign at 300 °C, where they differ by up to 6.65 eV, or 30% of its mean size."}, "Si3H8": {"reaction": "Si3H8(g) → 3 Si(s) + 4 H2(g)", "electronic energy, and free energy at 200, 300 and 400 °C with each gas at 1 bar, in eV": {"rev-vdW-DF2": [-0.87, -2.29, -2.55, -2.82], "r²SCAN+rVV10": [-0.72, -2.15, -2.41, -2.68], "optB88-vdW": [-0.78, -2.2, -2.47, -2.74], "RPBE": [-0.21, -1.63, -1.89, -2.16]}, "agreement": "The functionals agree on the sign at 300 °C, where they differ by up to 0.66 eV, or 28% of its mean size."}}, "decomposition_in_the_gas": {"method": "Single points in Gaussian bases in our DFT code, on PBE0-D3(BJ) structures, for the single steps that a search with the learned potential OrbMol-v2 found likeliest. Saddles have transition-state theory's rates, and bonds that break without one a ceiling, from rejoining at every collision. The rates are for 10 Pa of the vapour in 100 Pa of N2, and are forward ones alone, so less is lost where the products rejoin. Surfaces, chains and routes of several steps aren't counted, and can be far faster. Against 5 measured rates of silanes' and aluminium alkyls' eliminations at high pressure, the rates were off by a mean factor of 18.1 in ωB97M-V, 19.8 in PBE0-D3(BJ) and 86.0 in r²SCAN-D4. As free-energy barriers, in ωB97M-V, 8 differences between them of over 0.2 eV (0.68 on average) were 29% off, and 100% had the right sign. So ωB97M-V missed our pass mark (tenfold, with differences under 50% off and 85% right in sign). No transition metal's rate was checked, nor the slowing at low pressure. These rates aren't in the simulation.", "Co(iPr-amd)2": {"fastest_at_400_°C": "Co(iPr-amd)2 → CoH(iPr-amd) + CH3CH(CH3)NC(CH3)NC(CH3)CH3", "log10 of the calculated channels' forward rate per second at 200, 300 and 400 °C": {"ωB97M-V": [-5.5, -2.3, 0.0], "PBE0-D3(BJ)": [-6.2, -1.9, 0.3], "r²SCAN-D4": [-5.7, -0.9, 1.3], "ωB97M(2)": [-6.5, -2.5, -0.1]}}, "Si3H8": {"fastest_at_400_°C": "Si3H8 → SiH3SiH + SiH4", "log10 of a ceiling on the calculated channels' forward rate per second at 200, 300 and 400 °C": {"ωB97M-V": [-6.4, -2.3, 0.6], "PBE0-D3(BJ)": [-8.8, -4.2, -1.2], "r²SCAN-D4": [-8.9, -4.2, -1.1], "ωB97M(2)": [-6.9, -2.7, 0.2], "CCSD(T)": [-7.0, -2.7, 0.2]}}}}, "simulated_growth": {"about": "Simulated every 25 °C. Growth is the metal's atoms a nm² in the last cycle, and counts from 0.15. It's unlimited, as in chemical vapour deposition, if it's over 30 or if a dose of the precursor by itself still deposits over a quarter as much after 200 to 1,900 s of it, on the shared steps, which lack any traps or routes that this cycle's add. That deposit may then still be changing, by tenfold or more. What one reactant deposits otherwise is named at about that share, and etching is a net loss of the metal. Such rates assume an endless supply of gas. Self-limited growth needn't be saturated, since the cycle may clear the residues that stop a reactant by itself. A window is where growth is self-limited, the metal's share of the deposit is within 9 at.% of the film's, the precursor doesn't go on depositing with its residues, and no foreign solid is named. One is named only if it's favoured at the end of every dose (in unlimited growth, of the precursor's), among the elements and the incomplete set of compounds, nearly all binary, that were calculated. The face also has to hold over one atom a nm² of each of its foreign elements, even if only in whole ligands, so a solid may be favoured within a window too. Of several, the one that gains most for each of its atoms is named, though another may be more stable. All four functionals put every checked deposition from a halide, a carbonyl or RuO4 too far uphill, by about half of its enthalpy's mean size, so a lack of growth, or etching, may be false even where they agree.", "doubt": "As the precursor lands, a ligand already lets go of much of its hold on the metal, so its binding includes that, and its first barriers aren't those of the whole molecule. Whether a search finds such a form is partly chance, and can make similar precursors' binding differ by over 2 eV. The precursor's carbon has no sink in the model's main runs, so any that stays shuts the face, and limits the growth by assumption. A lack of deposition by the precursor alone, or a window's upper end, is therefore no sign that it's stable. In the other limit, if its carbon can also become graphite with no barrier, which may be too easy, the precursor alone first goes on depositing at 375 °C in rev-vdW-DF2. Only bare C atoms and chains become graphite, so any other fragments can jam the face, and delay that by over 100 K. Each functional takes free Co(iPr-amd)2 at its own lowest spin, with 1 unpaired electron in rev-vdW-DF2, but 3 in r²SCAN+rVV10 and 3 in RPBE. On the face they all began from rev-vdW-DF2's spin, so one that favours another may bind it too weakly, by up to several tenths of an eV.", "rev-vdW-DF2": {"outcomes": {"50 to 275 °C": "no growth of CoSi2, with solid C favoured", "300 to 350 °C": "no growth of CoSi2, with solid Si3N4 favoured", "375 to 650 °C": "no growth of CoSi2, with solid C favoured"}, "°C": [100, 150, 200, 250, 300, 350, 400], "Co in a cycle": [0, 0, 0, 0, 0, 0, 0], "Si in a cycle": [0.0099, 0, 0, 0, 0, 0, 0], "Co from the precursor alone, with no sink for its carbon": [0, 0, 0, 0, 0, 0, 0], "Co from the precursor alone, if its residues can form solids, and its carbon graphite, with no barrier": [0, 0, 0, 0, 0, 0.015, 0.95], "still_changing_in_the_last_cycle": "100 °C", "C left in broken ligands by its first dose": [29, 27, 22, 21, 21, 19, 15], "at_400_°C_where_the_cycles_give_no_growth": {"left_on_each_nm2": {"Si*": 15, "CHCC*": 5.2, "C2*": 0.068}, "most_limiting_step": "The face is still slowly filling with C, of which the doses remove less than they bring."}}, "r²SCAN+rVV10": {"outcomes": {"50 °C": "no growth of CoSi2, with solid SiC favoured", "75 to 150 °C": "no growth of CoSi2, with solid C favoured", "175 °C": "no growth of CoSi2, with solid SiC favoured", "200 to 250 °C": "no growth of CoSi2, with solid C favoured", "275 °C": "no growth of CoSi2, with solid SiC favoured", "300 to 400 °C": "no growth of CoSi2, with solid Si3N4 favoured", "425 to 650 °C": "no growth of CoSi2, with solid SiC favoured"}, "°C": [100, 150, 200, 250, 300, 350, 400], "Co in a cycle": [0, 0, 0, 0, 0, 0, 0], "Si in a cycle": [0, 0, 0, 0, 0, 0, 0], "Co from the precursor alone, with no sink for its carbon": [0, 0, 0, 0, 0, 0, 0], "Co from the precursor alone, if its residues can form solids, and its carbon graphite, with no barrier": [0, 0, 0, 0, 0, 0, 0.041], "still_changing_in_the_last_cycle": "75 °C", "C left in broken ligands by its first dose": [15, 14, 13, 13, 14, 13, 14], "at_400_°C_where_the_cycles_give_no_growth": {"left_on_each_nm2": {"Si*": 15, "CHCC*": 3.7, "N*": 1.6, "CHC(CH)N*": 0.7}, "most_limiting_step": "The face is still slowly filling with C, of which the doses remove less than they bring."}}, "optB88-vdW": {"outcomes": {"50 to 250 °C": "no growth of CoSi2, with solid C favoured", "275 to 325 °C": "no growth of CoSi2, with solid Si3N4 favoured", "350 °C": "no growth of CoSi2, with solid C favoured", "375 °C": "no growth of CoSi2, with solid Si3N4 favoured", "400 to 650 °C": "no growth of CoSi2, with solid C favoured"}, "°C": [100, 150, 200, 250, 300, 350, 400], "Co in a cycle": [0, 0, 0, 0, 0, 0, 0], "Si in a cycle": [0, 0, 0, 0, 0, 0, 0], "Co from the precursor alone, with no sink for its carbon": [0, 0, 0, 0, -0.0059, 0, 0], "Co from the precursor alone, if its residues can form solids, and its carbon graphite, with no barrier": [0, 0, 0, 0, 0, 0.45, 2.4], "still_changing_in_the_last_cycle": "75 °C", "C left in broken ligands by its first dose": [29, 28, 27, 20, 24, 21, 17], "at_400_°C_where_the_cycles_give_no_growth": {"left_on_each_nm2": {"Si*": 15, "CHCC*": 5.2, "C2*": 0.11}, "most_limiting_step": "The face is still slowly filling with C, of which the doses remove less than they bring."}}, "RPBE": {"outcomes": {"50 to 650 °C": "no growth of CoSi2"}, "°C": [100, 150, 200, 250, 300, 350, 400], "Co in a cycle": [0, 0, 0, 0, 0, 0, 0], "Si in a cycle": [0.0089, 0, 0, 0, 0, 0, 0], "Co from the precursor alone, with no sink for its carbon": [0, 0, 0, 0, 0, 0, "etches all within reach"], "Co from the precursor alone, if its residues can form solids, and its carbon graphite, with no barrier": [0, 0, 0, 0, 0, 0, 0], "still_changing_in_the_last_cycle": "100 to 125 °C", "C left in broken ligands by its first dose": [0, 0, 0, 0, 0, 0, 0], "at_400_°C_where_the_cycles_give_no_growth": {"left_on_each_nm2": {"Si*": 15}, "most_limiting_step": "None was confirmed. Making Si3H8(g) → SiH3SiHSiH2* + 2 H* ten times faster both ways raises the growth a few cycles later from 0.00012 to 0.00085, the most of 9 tried that pile up no residue, but that gain fades. Over the last 20 of 200 more cycles the mean growth is 1e-05 with that haste, and 2.2e-05 without. No other step was followed so long."}}, "rev-vdW-DF2, if every adsorbate crowds every other": {"50 to 650 °C": "no growth of CoSi2, with solid C favoured"}}, "one_simulated_cycle": {"about": "Cycle 100 of rev-vdW-DF2's simulation at 400 °C, on each nm². Only the largest amounts are given.", "doses": [{"dose": "Co(iPr-amd)2", "gases_given_off_less_taken_up": {}, "left_after_its_purge": {"Si*": 15, "CHCC*": 5.2, "C2*": 0.067}, "change_in_solids": {}}, {"dose": "Si3H8", "gases_given_off_less_taken_up": {}, "left_after_its_purge": {"Si*": 15, "CHCC*": 5.2, "C2*": 0.068}, "change_in_solids": {}}]}, "simulated_window_up_to_400_°C": {"rev-vdW-DF2": "none", "r²SCAN+rVV10": "none", "optB88-vdW": "none", "RPBE": "none", "agreement": "No functional has one.", "rev-vdW-DF2, if every adsorbate crowds every other": "none"}}